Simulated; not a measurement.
{"formula": "(N2H5)(N5)", "space_group": "P2_1/c", "property": "orbital make-up of the electronic states", "method": {"name": "r²SCAN+rVV10, with Löwdin's projections of the states", "program": "our DFT code", "known_error": "In our tests on 61 crystals, our DFT code and VASP agreed within 0.05 eV on a centre and 1 point on a share nine times in ten, but another choice of orbitals often changes a share by 10 to 60% of itself, and typically moves a centre by 0.1 eV, or by 0.3 for an early metal's d and 0.7 for a metal's p."}, "notes": ["Our DFT code projects the states on free atoms' orbitals, made orthogonal by Löwdin's method, and our own script averages over energy, so counts and shares are approximate.", "A shell's centre is the mean energy of the middle 80% of its filled states, over all its element's atoms, and its marks are the means around their 10% and 90% points. Its count includes its share of the bonds, so a formally empty shell has one too.", "What a shell has below the lowest energy that is counted, as in the 2s bands of N, O and F, is left out, so its count can be short.", "Energies are from the valence-band top, and states are counted down to −12 eV. A shell may have gaps between its marks, so its centre is a mean and needn't be a level. Weight in a distant band can pull a mark far out, and the centre too.", "The shares of the highest filled and the lowest empty state are means over any states that are degenerate with them. Those within 0.3 eV can differ, since a flatter band nearby can outweigh that state.", "The rest of the states lies in shells that aren't named, such as most elements' outer s, or in no orbital, as between the atoms.", "The remaining notes are on the crystal's structure and ground state.", "In a crystal of molecules, the gap in r²SCAN+rVV10 was typically 35 to 45% narrower than by G₀W₀ in our tests."], "values": {"filled_shells": {"N 2p": {"electrons_per_atom": 3.4, "centre_eV": -3.85, "lower_mark_eV": -9.5, "upper_mark_eV": -0.5}, "H 1s": {"electrons_per_atom": 0.5, "centre_eV": -6.26, "lower_mark_eV": -8.1, "upper_mark_eV": -3.1}}, "shares_within_0.3_eV_of_the_valence_band_top_percent": {"N 2p": 89, "H 1s": 2, "the rest": 9}, "shares_within_0.3_eV_of_the_conduction_band_bottom_percent": {"N 2p": 92, "H 1s": 2, "the rest": 6}, "shares_of_the_highest_filled_state_percent": {"N 2p": 87, "H 1s": 3, "the rest": 11}, "shares_of_the_lowest_empty_state_percent": {"N 2p": 90, "H 1s": 2, "the rest": 7}}, "structure": {"cell": {"a": 6.45, "b": 11.869, "c": 5.315, "beta": 97.6}, "sites": [["N", "4e", 0.0295, 0.1598, 0.059], ["N", "4e", 0.0512, 0.1086, 0.8441], ["N", "4e", 0.1996, 0.1407, 0.2193], ["N", "4e", 0.2343, 0.0583, 0.8709], ["N", "4e", 0.2759, 0.6471, 0.0744], ["N", "4e", 0.3264, 0.0777, 0.1032], ["N", "4e", 0.409, 0.6571, 0.878], ["H", "4e", 0.1242, 0.6506, -0.0152], ["H", "4e", 0.3075, 0.7166, 0.1943], ["H", "4e", 0.2961, 0.5732, 0.1796], ["H", "4e", 0.3946, 0.5839, 0.7757], ["H", "4e", 0.4404, 0.1604, 0.5333]], "relaxed_in": "r²SCAN+rVV10", "starting_structure": "a measured one from the Crystallography Open Database"}, "ground_state": {"method": "r²SCAN+rVV10", "program": "our DFT code", "energy_above_hull_meV_per_atom": 283, "magnetic_order": "none"}, "run_times": {"this_property": ["Our DFT code, r²SCAN+rVV10 single point with density of states (48 atoms, 60 k-points, 495-point k-mesh for the density of states): 49 s on 16 vCPUs (AMD EPYC)."]}}